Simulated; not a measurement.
{"material": "amorphous Hf₉₃La₇ oxide", "family": "amorphous high-κ oxides", "design": {"base": "Hf", "second": "La", "second_percent": 7, "third": null, "third_percent": 0, "fourth": null, "fourth_percent": 0, "nitrogen": 0}, "nominal_atomic_percent": {"Hf": 31.37, "La": 2.36, "O": 66.27}, "method": "One cell of this glass, which learned potentials quenched from the melt and DFT then relaxed. One cell's values scatter about the glass's. Springs kept the hot anions from pairing. So fast a quench leaves more disorder than a real glass has, and the composition may really crystallise or unmix. VASP then calculated the cells in r²SCAN+rVV10 at one k-point, without spin. A cell counts as relaxed if no force is over 0.15 eV/Å. A learned potential proposes how the ions follow a strain or a field, and directions in which it slides are pinned. That can leave one cell's modulus a fifth too high. The moduli are Voigt's averages, an upper bound. Neighbours are counted within 1.32 times the cation's usual distance to its three nearest anions, and their means are over the cations. The mean bond length averages each kind of bond's median. The formation energy is from the elements' crystals and molecules, whose runs had their own cutoff and k-meshes, with no correction. The electrons' responses are plain r²SCAN's. The spectrum is of independent electrons on a finer mesh, with the empty bands raised by HSE06's shift. Tauc's line is fitted where α is 30,000 to 200,000 per cm, and no gap is given where it ends well below the cells' lowest transitions. The index is at 633 nm, from ε∞ in a finite field, with that spectrum's dispersion.", "check_against_measurements": {"summary": "Against measurements on dense films and bulk glasses of oxides and oxynitrides, this method's mean error, and its root-mean-square error in a change, were: density 1% low and 5% (45 cases); Young's modulus 18% low and 21% (29 cases); index 1% high and 3% (34 cases); dielectric constant κ 3% low and 37% (76 cases); Tauc gap 13% low and 23% (31 cases, and 1 with no value). Over amorphous materials of all sorts, they were 1% high and 2% for 50 bond lengths, and 1% high and 13% for 53 coordination numbers. No formation energy or thermal conductivity was compared.", "properties": {"density": {"bar": "met", "least_change_taken_as_resolved": "12%"}, "Young's modulus": {"bar": "missed, with an error in a change of 21% (23% among films), against a bar of 11% and 64% for predicting no change", "least_change_taken_as_resolved": "26%"}, "refractive index": {"bar": "missed, with an error in a change of 4.1% among films, against a bar of 3.5% and 19% for predicting no change", "least_change_taken_as_resolved": "7%"}, "dielectric constant κ": {"bar": "missed, with an error in a change of 37% (45% among films), against a bar of 15% and 90% for predicting no change", "least_change_taken_as_resolved": "57%"}, "Tauc gap": {"bar": "missed, with an error in a change of 23%, against a bar of 9% and 39% for predicting no change", "least_change_taken_as_resolved": "26%"}, "mean bond length": {"bar": "missed, with an error in a change of 2.7% among films, against a bar of 2% and 22% for predicting no change", "least_change_taken_as_resolved": "4%"}, "mean coordination number": {"bar": "missed, with an error in a change of 13% (15% among films), against a bar of 10% and 69% for predicting no change", "least_change_taken_as_resolved": "17%"}}}, "atoms_in_the_cell": {"Hf": 32, "La": 2, "O": 67}, "density_g_per_cm3": 9.272, "youngs_modulus_gpa": 151.124, "mean_coordination": 6.588, "mean_bond_length_angstrom": 2.145, "formation_energy_ev_per_atom": -3.715, "bulk_modulus_gpa": 140.053, "shear_modulus_gpa": 57.237, "failures": [], "structure_from_the_learned_potential": {"cubic_cell_side_angstrom": 10.84, "positions_angstrom": {"Hf": [[10.633, 9.94, 4.387], [9.27, 4.898, 2.213], [1.688, 4.122, 2.207], [3.836, 9.865, 8.904], [0.517, 5.547, 4.979], [6.64, 2.357, 5.162], [9.961, 2.578, 4.947], [4.269, 0.427, 5.235], [6.254, 1.479, 10.616], [5.836, 4.382, 8.294], [8.746, 9.027, 0.98], [6.917, 9.468, 6.269], [2.919, 0.784, 2.179], [3.668, 3.875, 5.232], [0.874, 3.703, 7.485], [6.291, 7.6, 8.922], [9.211, 6.264, 7.565], [0.475, 7.447, 2.175], [0.884, 6.221, 10.054], [6.792, 6.404, 1.356], [8.367, 7.638, 3.895], [5.299, 3.187, 2.35], [8.798, 1.455, 1.915], [3.553, 6.315, 7.301], [9.098, 1.193, 7.933], [1.089, 8.081, 7.064], [5.587, 9.339, 1.015], [3.868, 6.419, 0.26], [6.4, 5.693, 5.277], [0.718, 10.183, 10.555], [8.903, 3.831, 9.967], [1.443, 0.429, 7.618]], "La": [[2.929, 2.796, 10.041], [3.645, 8.025, 3.934]], "O": [[2.838, 6.612, 9.192], [7.925, 1.94, 9.511], [10.686, 0.265, 8.903], [7.18, 8.061, 10.723], [0.195, 5.434, 1.222], [4.933, 7.448, 1.707], [10.647, 8.399, 0.245], [1.8, 9.26, 8.699], [8.434, 2.089, 6.182], [2.594, 0.536, 4.12], [7.78, 4.853, 8.558], [10.17, 4.337, 6.196], [2.141, 2.265, 7.877], [0.658, 9.873, 6.225], [10.059, 6.375, 3.593], [4.415, 1.874, 1.015], [1.805, 5.962, 3.402], [8.083, 10.42, 7.629], [2.48, 0.427, 9.751], [0.042, 1.557, 6.483], [7.308, 10.703, 1.013], [1.638, 10.368, 1.414], [2.745, 4.775, 0.631], [2.047, 7.295, 0.839], [1.723, 2.314, 1.377], [8.768, 9.339, 5.061], [9.889, 5.483, 9.535], [5.519, 5.901, 9.861], [9.78, 8.946, 2.775], [4.198, 5.867, 5.223], [4.537, 8.344, 10.197], [10.737, 3.92, 3.478], [3.351, 3.448, 3.207], [4.236, 10.036, 2.189], [0.02, 7.317, 8.537], [4.583, 2.311, 5.951], [5.266, 4.996, 1.437], [8.279, 6.015, 5.751], [6.517, 3.965, 6.464], [5.215, 10.69, 10.196], [5.394, 1.506, 3.636], [9.603, 3.02, 1.052], [1.235, 8.602, 3.709], [10.485, 7.192, 5.969], [3.415, 10.815, 7.125], [7.903, 4.851, 0.653], [5.328, 2.849, 9.47], [7.157, 8.486, 2.366], [3.883, 4.344, 7.461], [6.363, 0.478, 5.836], [5.507, 9.086, 7.831], [1.588, 5.813, 6.797], [7.417, 5.791, 3.236], [7.972, 7.742, 7.878], [6.63, 7.728, 4.986], [5.654, 6.343, 7.339], [2.958, 8.0, 6.383], [5.717, 4.033, 4.171], [4.908, 9.44, 5.057], [6.994, 2.392, 1.406], [10.116, 0.903, 3.611], [8.28, 2.734, 3.664], [9.805, 0.021, 0.733], [10.129, 2.974, 8.599], [1.685, 3.707, 5.416], [8.935, 6.945, 1.561], [1.397, 4.453, 9.252]]}}, "structure_relaxed_by_dft": {"cubic_cell_side_angstrom": 10.814, "positions_angstrom": {"Hf": [[10.621, 9.915, 4.361], [9.228, 4.874, 2.226], [1.669, 4.104, 2.183], [3.823, 9.813, 8.875], [0.52, 5.542, 4.953], [6.63, 2.351, 5.159], [9.945, 2.577, 4.948], [4.261, 0.434, 5.236], [6.233, 1.474, 10.596], [5.82, 4.38, 8.273], [8.731, 9.0, 0.98], [6.898, 9.44, 6.243], [2.896, 0.773, 2.176], [3.659, 3.871, 5.214], [0.883, 3.706, 7.464], [6.293, 7.588, 8.898], [9.192, 6.221, 7.538], [0.486, 7.428, 2.171], [0.871, 6.221, 10.045], [6.774, 6.386, 1.333], [8.351, 7.615, 3.889], [5.281, 3.172, 2.345], [8.779, 1.449, 1.914], [3.545, 6.32, 7.273], [9.077, 1.187, 7.921], [1.075, 8.066, 7.033], [5.584, 9.325, 1.007], [3.859, 6.406, 0.256], [6.389, 5.68, 5.245], [0.715, 10.148, 10.538], [8.89, 3.809, 9.946], [1.433, 0.421, 7.607]], "La": [[2.928, 2.786, 10.006], [3.656, 8.002, 3.918]], "O": [[2.843, 6.603, 9.166], [7.904, 1.935, 9.486], [10.658, 0.269, 8.897], [7.172, 8.061, 10.693], [0.19, 5.434, 1.23], [4.933, 7.434, 1.698], [10.623, 8.345, 0.234], [1.78, 9.229, 8.675], [8.418, 2.085, 6.176], [2.571, 0.525, 4.122], [7.772, 4.837, 8.523], [10.142, 4.346, 6.192], [2.132, 2.256, 7.863], [0.634, 9.863, 6.212], [10.029, 6.35, 3.571], [4.408, 1.854, 1.012], [1.813, 5.934, 3.385], [8.055, 10.391, 7.62], [2.468, 0.404, 9.752], [0.049, 1.56, 6.47], [7.294, 10.69, 1.013], [1.603, 10.314, 1.455], [2.714, 4.771, 0.609], [2.059, 7.293, 0.844], [1.717, 2.297, 1.344], [8.738, 9.326, 5.039], [9.859, 5.474, 9.546], [5.549, 5.892, 9.866], [9.774, 8.911, 2.768], [4.192, 5.865, 5.205], [4.533, 8.315, 10.174], [10.725, 3.911, 3.473], [3.326, 3.413, 3.193], [4.22, 10.012, 2.18], [0.012, 7.275, 8.493], [4.571, 2.314, 5.948], [5.234, 4.978, 1.439], [8.27, 6.012, 5.708], [6.508, 3.963, 6.448], [5.209, 10.66, 10.15], [5.387, 1.491, 3.635], [9.597, 3.015, 1.055], [1.246, 8.552, 3.731], [10.454, 7.186, 5.924], [3.405, 10.79, 7.114], [7.884, 4.834, 0.653], [5.314, 2.857, 9.46], [7.139, 8.482, 2.36], [3.868, 4.34, 7.444], [6.338, 0.49, 5.857], [5.49, 9.058, 7.805], [1.595, 5.818, 6.757], [7.385, 5.769, 3.226], [7.949, 7.715, 7.827], [6.596, 7.701, 4.96], [5.638, 6.323, 7.336], [2.958, 8.01, 6.367], [5.684, 4.015, 4.163], [4.916, 9.426, 5.056], [6.983, 2.4, 1.406], [10.084, 0.905, 3.601], [8.268, 2.761, 3.659], [9.788, 0.016, 0.73], [10.112, 2.97, 8.575], [1.673, 3.696, 5.407], [8.886, 6.928, 1.571], [1.391, 4.467, 9.219]]}}, "run_times": ["melt and quench on the learned potential PET-MAD-S 1.6 (with VASP's single points, to correct its pressure), 5 runs (98 to 101 atoms): 5,429 to 7,865 s each on 4 vCPUs (AMD EPYC, Intel Xeon).", "r²SCAN+rVV10 relaxation in VASP, 6 runs (98 to 101 atoms): 375 to 1,307 s each on 16 vCPUs (AMD EPYC, Intel Xeon).", "r²SCAN response to a field in VASP, 4 runs (98 to 101 atoms): 1,708 to 3,532 s each on 16 vCPUs (AMD EPYC).", "r²SCAN+rVV10 force constants in VASP, 4 runs (98 to 101 atoms): 823 to 1,773 s each on 16 vCPUs (AMD EPYC, Intel Xeon).", "r²SCAN+rVV10 elastic constants in VASP, with no result: 1,615 s on 16 vCPUs (AMD EPYC).", "HSE06 levels in VASP, 4 runs (98 to 101 atoms): 257 to 376 s each on 16 vCPUs (AMD EPYC, Intel Xeon).", "r²SCAN optical spectrum in VASP, 4 runs (98 to 101 atoms): 678 to 1,251 s each on 16 vCPUs (AMD EPYC, Intel Xeon).", "r²SCAN+rVV10 elastic constants in VASP, 5 runs (98 to 101 atoms): 1,070 to 2,668 s each on 16 vCPUs (AMD EPYC, Intel Xeon).", "melt and quench on the learned potential PET-MAD-S 1.6 (100 atoms): 3,778 s on 4 vCPUs (Intel Xeon)."]}